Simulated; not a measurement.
{"formula": "C5H7FO4", "space_group": "P2_1/c", "property": "relaxed structure and formation energy", "method": {"name": "r²SCAN+rVV10", "program": "dft", "known_error": "On molecular and organic crystals with hydrogen in our tests, none with a Hubbard U, it put 14 formation energies 0.1 eV per atom below their measured enthalpies, and made volumes 5% too small, on average. Its competing phases and elements may have used any of our builds. Put on one zero, their energies agreed within 0.13 meV per atom in nine of ten, but about one magnetic run in fifty ended in another state."}, "notes": ["The hull is built from a list of measured and predicted phases of these elements, in the same method. Most of those were relaxed by a learned potential and then loosely by DFT, which in a few left the potential's cell as it was.", "The formation energy leaves out zero-point energy, which matters with so much hydrogen.", "The cohesive energy is relative to free atoms, and not to free molecules.", "An organic compound can lie far above the hull and still keep, since its bonds change only over high barriers.", "The groups are judged by their atoms' distances, and leave out bonds to metals.", "A label such as C1 counts that element's sites, in the structure's order.", "The formation energy is relative to graphite, H₂ molecules, O₂ molecules and F₂ molecules.", "Our list of phases has no other structure of this formula, so none was compared.", "In a crystal of molecules, the gap in r²SCAN+rVV10 was typically 35 to 45% narrower than by G₀W₀ in our tests."], "values": {"formation_energy_eV_per_atom": -0.649, "energy_above_hull_meV_per_atom": 251, "cohesive_energy_eV_per_atom": 4.6, "band_gap_eV": 5.26, "gap_is_direct": false, "least_direct_gap_eV": 5.28, "density_g_per_cm3": 1.73, "volume_Å3_per_atom": 8.48, "magnetic_order": "none", "covalent_groups_of_non_metals_per_formula_unit": {"C5H7FO4": 1}, "dimensions_of_bonding": 0, "is_polar": false, "nearest_neighbours_Å": {"C–H": 1.09, "C–O": 1.21, "C–F": 1.38}, "neighbours": {"C1": "1 H at 1.10 Å, 1 F at 1.38 Å and 2 C at 1.53 Å", "C2 and C3": "2 O at 1.21 to 1.32 Å (126° apart) and 1 C at 1.53 Å", "C4 and C5": "3 H at 1.09 Å and 1 O at 1.45 Å", "H1, H2, H3, H4, H5, H6 and H7": "1 C at 1.09 to 1.10 Å", "O1 and O2": "1 C at 1.21 Å", "O3 and O4": "2 C at 1.32 to 1.45 Å (115 to 116° apart)", "F": "1 C at 1.38 Å"}, "lowest_mixture_of_other_formulas": [{"formula": "H2O", "space_group": "R-3", "share_of_atoms": 0.353, "formation_energy_eV_per_atom": -1.067, "structure_is_from": "the Materials Project"}, {"formula": "(H3O)F", "space_group": "Pnma", "share_of_atoms": 0.294, "formation_energy_eV_per_atom": -1.363, "structure_is_from": "the Materials Project"}, {"formula": "C", "share_of_atoms": 0.265}, {"formula": "CO2", "space_group": "Pa-3", "share_of_atoms": 0.088, "formation_energy_eV_per_atom": -1.384, "structure_is_from": "the Materials Project"}], "energy_above_that_mixture_meV_per_atom": 251}, "measured": ["Measured at 120 K: a = 6.146 Å, b = 10.554 Å, c = 9.500 Å and β = 93.78° (Harsanyi and Sandford, Green Chemistry, 2015; COD 7219929). The relaxed volume is 6.2% smaller. In the measured cell, the relaxed fractional coordinates put every atom but H within 0.10 Å of its measured place, and every H within 0.26 Å. A measured place of H is often rough, above all where it was found with X-rays, which hardly see H and put it too near the atom that it is bonded to.", "Measured: volume 9.04 Å³/atom (120 K, diffraction)."], "structure": {"cell": {"a": 6.057, "b": 10.38, "c": 9.189, "beta": 93.1}, "sites": [["C", "4e", 0.0136, 0.1208, 0.2381], ["C", "4e", 0.0679, 0.5007, 0.1849], ["C", "4e", 0.0777, 0.6373, 0.419], ["C", "4e", 0.3787, 0.1049, 0.6023], ["C", "4e", 0.4034, 0.6581, 0.5676], ["H", "4e", 0.0316, 0.7062, 0.1999], ["H", "4e", 0.3132, 0.1115, 0.4901], ["H", "4e", 0.3392, 0.1922, 0.661], ["H", "4e", 0.3427, 0.583, 0.6376], ["H", "4e", 0.3721, 0.7529, 0.6133], ["H", "4e", 0.4217, 0.1457, 0.9494], ["H", "4e", 0.4443, 0.5879, 0.8922], ["O", "4e", 0.0384, 0.1413, 0.9781], ["O", "4e", 0.0542, 0.5841, 0.8602], ["O", "4e", 0.2836, 0.5056, 0.1718], ["O", "4e", 0.2947, 0.648, 0.4239], ["F", "4e", 0.2406, 0.1143, 0.2381]], "relaxed_in": "r²SCAN+rVV10", "before_relaxation": {"source": "a measured one from the Crystallography Open Database", "space_group": "P2_1/c", "cell": {"a": 6.146, "b": 10.554, "c": 9.5, "beta": 93.78}, "sites": [["C", "4e", 0.0087, 0.123, 0.2393], ["C", "4e", 0.0685, 0.5037, 0.1885], ["C", "4e", 0.0785, 0.6381, 0.4148], ["C", "4e", 0.3738, 0.1012, 0.6076], ["C", "4e", 0.4005, 0.6554, 0.5619], ["H", "4e", 0.029, 0.697, 0.209], ["H", "4e", 0.313, 0.105, 0.513], ["H", "4e", 0.344, 0.174, 0.661], ["H", "4e", 0.355, 0.588, 0.623], ["H", "4e", 0.371, 0.734, 0.596], ["H", "4e", 0.45, 0.1471, 0.947], ["H", "4e", 0.473, 0.585, 0.892], ["O", "4e", 0.0357, 0.1429, 0.988], ["O", "4e", 0.0516, 0.5811, 0.8508], ["O", "4e", 0.2804, 0.5094, 0.1725], ["O", "4e", 0.2944, 0.6463, 0.4208], ["F", "4e", 0.233, 0.1192, 0.242]]}}, "notes_on_the_results": {"notes": ["DFT reaches this structure both by itself and after a learned potential has taken the relaxation's first steps. No distortion of lower symmetry was looked for, except any that an order of spins or orbitals brings, so the crystal may be unstable against one.", "Its volume ends 6% smaller than in the measured structure from which it began. The calculation leaves out thermal and zero-point expansion.", "The strongest bonds, judged by their lengths, form separate C₅H₇O₄F groups, and the shortest contact between those is H–F at 2.22 Å. Between atoms other than H it is C–O at 2.94 Å.", "The relaxed crystal is itself among the listed phases, and the Materials Project or the COD lists a sample in its space group.", "No moments survive from a start with parallel spins.", "The band gap is indirect, from the zone-boundary point k = (0.5, 0, 0) to Γ. The least direct gap lies at the zone-boundary point k = (0.5, 0, 0). Here k is in the reciprocal axes of the conventional cell."]}, "run_times": {"relaxation_and_ground_state": ["The learned potential PET-MAD, first guess at the structure, which DFT may not use (68 atoms): 31 s on 4 vCPUs (AMD EPYC).", "r²SCAN+rVV10 single point, 2 runs (68 atoms, spin-polarised): 8 s (16 k-points) and 15 s (20 k-points) on 16 vCPUs (AMD EPYC).", "r²SCAN+rVV10 relaxation, 4 runs (68 atoms): from 17 s (72 k-points, 2 steps) to 26 s (16 k-points, 13 steps) on 16 vCPUs, summing to 89 s.", "r²SCAN+rVV10 single point with band energies, 2 runs (68 atoms, 20 k-points): 8 s (bands at 10 k-points) and 25 s (bands at 75 k-points) on 16 vCPUs (AMD EPYC).", "Together these used 41 vCPU-minutes."]}}